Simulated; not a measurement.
{"formula": "Mo2Pd3Pt4", "space_group": "C2/m", "property": "electric field gradients and quadrupole couplings", "method": {"name": "r²SCAN", "program": "our DFT code", "known_error": "These runs use's own PAW data, which differ from the ground state's."}, "notes": ["The gradients are for atoms at rest. Vzz is the tensor's principal value of largest size. A coupling is the size of eQVzz/h, for the isotope's tabulated quadrupole moment Q (Stone, IAEA, INDC(NDS)-0833, 2021). A site's number counts its element's sites in the structure's order.", "Spin–orbit coupling is left out, which can move the gradients at and beside Pt. In our tests it moved some heavy elements' by next to nothing, and Bi's in Bi₂Se₃ by over half."], "caution": "Some of these results are doubtful; see the notes after them.", "values": {"sites": {"Mo": {"Vzz_1e21_V_per_m2": -2.96, "asymmetry": 0.95, "isotope": "95Mo", "quadrupole_coupling_size_MHz": 1.57, "highest_NQR_line_MHz": 0.419}, "Pd1": {"Vzz_1e21_V_per_m2": -5.36, "asymmetry": 0.32, "isotope": "105Pd", "quadrupole_coupling_size_MHz": 85.5, "highest_NQR_line_MHz": 25.2}, "Pd2": {"Vzz_1e21_V_per_m2": -4.28, "asymmetry": 0.27, "isotope": "105Pd", "quadrupole_coupling_size_MHz": 68.4, "highest_NQR_line_MHz": 20.2}, "Pt1": {"Vzz_1e21_V_per_m2": -3.23, "asymmetry": 0.07, "Vzz_axis": "at 49° to its shortest bond (to Pd)"}, "Pt2": {"Vzz_1e21_V_per_m2": -1.95, "asymmetry": 0.22, "Vzz_axis": "at 46° to its shortest bond (to Pt)"}}}, "structure": {"cell": {"a": 8.765, "b": 3.899, "c": 8.311, "beta": 108.17}, "sites": [["Mo", "4i", 0.3305, 0, 0.7718], ["Pd", "2a", 0, 0, 0], ["Pd", "4i", 0.3287, 0, 0.442], ["Pt", "4i", 0.0011, 0, 0.3265], ["Pt", "4i", 0.3324, 0, 0.108]], "relaxed_in": "r²SCAN", "starting_structure": "a calculated one from the Alexandria database"}, "ground_state": {"method": "r²SCAN", "program": "our DFT code", "energy_above_hull_meV_per_atom": 27, "magnetic_order": "none"}, "notes_on_the_results": {"notes": ["By Löwdin's projections in our DFT code, Pt1's d orbitals hold 8.90 electrons, and dxy + dx²−y² − (dxz + dyz)/2 − dz² is −0.03, with z along the axis of Vzz; Pt2's d orbitals hold 8.88 electrons, and dxy + dx²−y² − (dxz + dyz)/2 − dz² is −0.01, with z along the axis of Vzz. These counts move charge from anions to cations, so they compare only between sites with like neighbours, and to about 0.03 electron. A positive imbalance makes Vzz more positive, but uneven p orbitals, which aren't counted, often outweigh it.", "The gradient at Pd1, Pd2, Pt1 and Pt2 is what is left of large parts that cancel. In our repeats of gradients over 0.3 × 10²¹ V/m² that passed our other checks, our DFT code's and VASP's sizes differed by over a quarter at 3 of 36 sites of Pd.", "At Mo, Pd1 and Pd2, a coarser mesh of k-points may change the gradient by up to a quarter, or by 0.04 × 10²¹ V/m² where it is small.", "We haven't compared a gradient at Pt1 and Pt2 with measurement, so the known error doesn't cover it.", "Where the asymmetry is near 1, Vzz's sign and axis say little."]}, "run_times": {"this_property": ["Our DFT code, r²SCAN single point with electric field gradients (9 atoms, 3,072 k-points): 30 s on 16 vCPUs (AMD EPYC).", "Our DFT code, r²SCAN single point with electric field gradients on a coarser k-mesh as a check (9 atoms, 1,512 k-points): 2.6 min on 4 vCPUs (Intel Xeon).", "Our DFT code, r²SCAN single point (9 atoms, 675 k-points): 17 s on 16 vCPUs (AMD EPYC).", "Together these used 23 vCPU-minutes."]}}